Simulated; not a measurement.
{"formula": "FePd2", "space_group": "I4/mmm", "property": "magnetic ground state among collinear orders", "method": {"name": "r²SCAN", "program": "dft", "known_error": "On metals of V to Ni other than oxides and halides in our tests, it told rightly whether a magnet has a net moment or is an antiferromagnet in 82 of 96, made strong magnets' net moments 14% too large on average, and gave moments to 13 of 22 that have no magnetic order. Its competing phases and elements may have used one too. Put on one zero, their energies agreed within 0.13 meV per atom in nine of ten, but about one magnetic run in fifty ended in another state."}, "notes": ["The moments are spins alone, and a site's is that within a sphere whose radius is about 0.4 of its atom's shortest bond.", "Moments that are too large can reverse the polarisation's sign, as they do in iron.", "In our tests r²SCAN made most magnetic metals' net moments too large, a few by over half. A weak moment can be several times too large, and even a large one may not be real."], "caution": "Some of these results are doubtful; see the notes after them.", "values": {"magnetic_order": "ferromagnetic", "kind_of_order_is_decided_in_this_method": true, "net_moment_μB_per_formula_unit": 3.89, "magnetisation_T": 1.07, "site_moments_μB": {"Fe": 3.35, "Pd": 0.33}, "spin_polarisation_at_fermi_level_percent": -59, "list_of_orders": [{"order": "parallel spins", "energy_meV_per_magnetic_atom": 0}, {"order": "spins opposed in none of the Fe–Fe pairs at 2.74 Å and half at 5.96 Å", "energy_meV_per_magnetic_atom": 14.1}, {"order": "spins opposed in none of the Fe–Fe pairs at 2.74 Å and all at 5.96 Å", "energy_meV_per_magnetic_atom": 25}, {"order": "spins opposed in half of the Fe–Fe pairs at 2.74 Å and 1/4 at 5.96 Å", "energy_meV_per_magnetic_atom": 143}, {"order": "spins opposed in all of the Fe–Fe pairs at 2.74 Å and half at 5.96 Å", "energy_meV_per_magnetic_atom": 175}]}, "structure": {"cell": {"a": 2.745, "c": 11.269}, "sites": [["Fe", "2a", 0, 0, 0], ["Pd", "4e", 0, 0, 0.3418]], "relaxed_in": "r²SCAN", "starting_structure": "a calculated one from the Alexandria database"}, "ground_state": {"method": "r²SCAN", "program": "dft", "energy_above_hull_meV_per_atom": 0}, "notes_on_the_results": {"notes": ["By their coarse meshes of k-points, the list's energies can be several meV off.", "The polarisation is averaged over about 0.1 eV, and is negative since it favours the minority spin.", "This is the lowest state found from nine collinear starts. The list's distances and energies, per Fe, are from rougher runs with fewer k-points, on the structure relaxed from parallel spins. With the two compared states relaxed and with the full k-points, the best other state of short period lies 28 meV per Fe higher. An order that turns over less often, as with two layers up and two down, lies closer to parallel spins, at +14.0 meV per Fe with the full k-points, but isn't counted as the best other state. The list leaves out further states, from +150 up."]}}